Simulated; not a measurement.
{"formula": "Ce2RhSi3", "space_group": "P6/mmm", "property": "a calculation that gave no result", "of": {"calculation": "magnetocrystalline anisotropy", "settings": {"functional": "r2SCAN", "self-consistent": false}}, "method": {"name": "magnetocrystalline anisotropy, for the crystal as relaxed in r²SCAN", "program": "dft"}, "notes": ["The remaining notes are on the crystal's structure and ground state.", "A measured crystal that otherwise matches it is reported with a distortion to a lower symmetry, which the calculated one lacks.", "r²SCAN leaves the 4f electron of trivalent Ce at the Fermi level, which can make an insulator a metal. A partly filled 4f shell has several states in r²SCAN, and a calculation can end in one that is up to 0.1 eV per atom above the lowest.", "r²SCAN can give a metal moments that are too large, or that the real one lacks, and can choose the wrong order."], "caution": "The crystal's structure or ground state is in some doubt; see the notes after the results.", "structure": {"cell": {"a": 8.218, "c": 4.217}, "sites": [["Ce", "1a", 0, 0, 0], ["Ce", "3f", 0.5, 0, 0], ["Rh", "2d", "1/3", "2/3", 0.5], ["Si", "6m", 0.1662, 0.3324, 0.5]], "relaxed_in": "r²SCAN", "starting_structure": "a calculated one from the Materials Project"}, "ground_state": {"method": "r²SCAN", "program": "dft", "energy_above_hull_meV_per_atom": 0, "magnetic_order": "ferrimagnetic", "kind_of_order_is_decided_in_this_method": false}, "notes_on_the_results": {"notes": ["The anisotropy is not settled, since the spins' response to spin–orbit coupling could not be solved.", "The remaining notes are on the crystal's structure and ground state.", "The crystal's relaxation began in space group P6_3/mmc with 24 atoms in the primitive cell, and ended within 0.03 Å of the higher symmetry of space group P6/mmm.", "The magnetic order is undecided, since the lowest states are too close to rank with confidence.", "In its magnetic order, a distortion shifts atoms by up to 0.01 Å, which is averaged out in the structure that is given."]}, "run_times": {"this_calculation": ["r²SCAN single point with force-theorem magnetic anisotropy, stopped by an error (24 atoms, 90 k-points, spin-polarised): 28 min on 16 vCPUs (Intel Xeon)."]}}